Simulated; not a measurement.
{"formula": "V2AlC", "space_group": "P6_3/mmc", "property": "the optical frequencies, with the atoms that move in each", "method": {"name": "lattice dynamics at Γ, starting from the crystal as relaxed in rev-vdW-DF2", "program": "VASP 6.6.1", "run_in": "rev-vdW-DF2", "as_run": ["VASP calculated the vibrations at Γ from displacements in rev-vdW-DF2, for the relaxed crystal."], "in_general": "The harmonic frequencies at the zone centre of the primitive cell are calculated in the ground state's own method and magnetic order, for a metal or an insulator. They leave out the longitudinal shift, anharmonicity and the rest of the zone, so they can't show that a crystal is stable. Against 15 or more crystals' measurements, r²SCAN's and HSE06's highest frequency was typically 2 or 3% off, more if soft. Our DFT code gives the force constants, or VASP the forces on displaced atoms, from which our own scripts take them. The scripts impose the crystal's symmetry and the acoustic sum rule, and find the modes."}, "notes": ["VASP calculated the vibrations at Γ from displacements in rev-vdW-DF2, for the relaxed crystal."], "structure": {"cell": {"a": 2.895, "c": 13.073}, "sites": [["V", "4f", "1/3", "2/3", 0.5856], ["Al", "2c", "1/3", "2/3", 0.25], ["C", "2a", 0, 0, 0]], "relaxed_in": "rev-vdW-DF2", "starting_structure": "a calculated one from the Materials Project"}, "values": {"lowest_optical_vibration_at_Γ_in_cm⁻¹": 109, "highest_vibration_at_Γ_without_the_longitudinal_shift_in_cm⁻¹": 704}, "notes_on_the_results": {"notes": ["Optical vibrations at Γ in cm⁻¹, each with the element that has the largest share of its kinetic energy: 109 (×2, 90% V), 160 (×2, 89% Al), 164 (90% V), 193 (×2, 81% Al), 260 (×2, 100% V), 260 (×2, 89% V), 262 (65% Al), 352 (81% Al), 362 (100% V), 391 (65% V), 669 (90% C), 670 (90% C), 704 (×2, 90% C), 704 (×2, 90% C).", "Each element's frequency in cm⁻¹, if one of its atoms moved in every primitive cell, all in step, with the other atoms held, as a root mean square over sites and directions: V 273, Al 230 and C 657. That leaves out the forces between an atom and its own copies, the nearest 2.9 Å away, so an atom that moved alone could be far faster. The root mean square of all the frequencies at Γ, with the three acoustic ones as zero, is 398 cm⁻¹."]}, "run_times": {"this_calculation": ["VASP, rev-vdW-DF2 forces in one displaced cell for Γ phonons, 5 runs (8 atoms, 1,156 k-points): 3.4 to 6.5 min each on 16 vCPUs, summing to 26 min."]}}